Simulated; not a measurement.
{"subject": "A step of wet etching: the Si–Cl bond of Si(OSiH₃)₂(OH)–Cl, attacked in water by HF, with 3 further water molecules", "context": "The cluster is a free molecule that stands for one site of SiO₂ with leftover Cl, with no lattice to hold it. The etchant is met in dilute HF. Clusters and etchants are crossed systematically, so this needn't be a workable etch, and one step's rate isn't a film's etch rate.", "cluster_smiles": "O[Si:1](O[SiH3])(O[SiH3])[Cl:2]", "etchant_smiles": "[FH:3]", "numbered_atoms": "1 is the centre, 2 leaves it, and 3 or an atom like it attacks. Protons on N, O, S and halogens are free to move, so the names are of the starting forms.", "total_charge": 0, "method": {"search": "A learned potential (OrbMol-v2), with a correction for the solvent that we fitted to DFT, searched at random for the complexes, intermediates and saddles, with protons passing directly or by way of the other molecules. It kept only paths on which the named etchant breaks the named bond, though a water may bind the centre too, and which leave the cluster's other bonds whole. So an attack by another of the molecules, on another bond or on a capping group may be faster. Most of that search ran on a quicker network that we taught to copy the potential, which then refined the lowest. All structures are closed shells, so no path by way of radicals, or of the solid's own electrons and holes, was searched.", "structures_and_vibrations": "B3LYP-D4 in PySCF, in a C-PCM continuum of water with SMD's radii (but at least 2 Å for metals), then converged the lowest candidates, followed each saddle downhill to both its ends by relaxations in short steps, and gave the vibrations, by differences of its forces. Its basis is def2-SVP on H to F, and def2-TZVP on heavier atoms without the main groups' f functions, with diffuse functions on N, chalcogens and halogens. Every structure, vibration and energy here is from DFT or beyond. ", "energies": "Final energies are single points by PySCF, in the def2-TZVPD basis with density fitting, in SMD's continuum of water at 25 °C, with SMD18's radii for Br and I and at least 2 Å for each metal. Elements past Kr have def2's scalar-relativistic core potentials, and there is no other relativity, no spin–orbit coupling and no counterpoise correction. The second continuum is C-PCM, with 1.2 times the van der Waals radii (1.32 Å for H, and at least 2.4 Å for metals) and no surface tensions. The values in a vacuum are on the same structures. There most ions with two or more negative charges don't bind their last electrons, which only the basis holds in. CCSD(T) is a composite estimate of its basis limit in a vacuum, with ωB97M-V's solvation energy added: Hartree–Fock in quadruple zeta, MP2's correlation extrapolated from triple and quadruple zeta (both by PySCF), and Psi4's DLPNO-CCSD(T) less its local MP2 in triple zeta, with its normal cut-offs, but for a tight one on pairs and looser ones on triples. The bases are jun-cc-pV(n+d)Z for H, B to F and Al to Cl, cc-pwCVnZ for the d block, and aug-cc-pwCVnZ less its highest diffuse shell for the heavier p block, with core potentials from Cu on. The d block's outer cores and the heavier p block's d shells are correlated, and other cores are frozen. On 14 small reactions of ours, the local approximation was 0.014 eV (0.6% of their mean size) from canonical CCSD(T) on average, and at most 0.04 eV (3%), and bound every complex a little too weakly.", "charges_and_bond_orders": "Charges, Wiberg's bond orders (both in intrinsic atomic orbitals) and frontier levels are ωB97M-V's in SMD. Atoms are numbered by their lines in that point's own structure, and angles are in degrees.", "free_energies": "A free energy adds to each method's energy the zero-point and thermal terms of a rigid rotor and harmonic oscillator, with Grimme's free-rotor entropy for soft modes, at 1 mol/L. Each state is the lowest arrangement that was found for it, with no symmetry number or entropy of conformers, so values are for one bond. Changes of conformer and of hydrogen bonds, the moves of protons away from an intermediate's centre or within the reactants' and products' complexes, and a metal's uptake of water are all taken to be fast.", "barriers_and_rates": "The barrier is the largest rise in free energy along the path, from the separate reactants, their complex, or any intermediate that is reached before that rise's top. B3LYP-D4, with estimated thermal terms, judges which minima off the path are so reached. But where such a minimum seemed deep enough to raise the barrier, and its way in lay within about 30 kJ/mol of that top, ωB97M-V at 25 °C settles it for all methods. Every method's barrier is along the path that is lowest by ωB97M-V, which needn't be its own lowest. Rates are Eyring's, with no tunnelling or recrossing. The continuum is that of pure water at 25 °C at every temperature, which is a rough stand-in for a hot or concentrated bath, and its own entropy is counted in the energy. Bringing molecules together costs a gas's entropy here, so a barrier from the separate reactants probably grows too fast with temperature, by roughly 15 kJ/mol in 100 K, and these rates give no reliable activation energy."}, "known_errors": "These calculations missed their check against measurements, in every method. On 31 measured rates of molecules in water, ωB97M-V's barriers are 13 kJ/mol (17%) off on average, which is over a hundredfold in rate. It orders 49 of 53 clearly different pairs of molecules' rates rightly, but its differences are about as far off as the measured ones are large. Against 19 etch rates of Si, Ge and their compounds, each taken as one site's barrier, it's 27 kJ/mol (30%) off, and orders only 16 of 21 clear pairs rightly, so it doesn't predict selectivities. Its 22 activation energies are 30 kJ/mol (51%) too low on average. No molecule tested an oxidation, fluoride's attack on Si, or any bond of Si or Ge but Si–O, and nothing tested HfO₂, ZrO₂, a low-k film or any III–V compound but AlN. In our own tests, three new searches in place of the one, with an earlier and less thorough way of following them up, moved 102 barriers by 4 kJ/mol (6%) on average, 13 of them by over 10, and by at most 26. Converging and vibrating the structures again in a triple-zeta basis on every atom moved 21 smaller cases' barriers by 1.2 kJ/mol (1.4%) on average, and by at most 4. The forces leave out the grid's response. Adding it, on a finer grid, moved 34 structures' free energies by 0.3 kJ/mol on average (0.4% of a typical barrier), and by at most 3.", "separate_reactants": {"about": "The zero of every level is the cluster alone at 1 mol/L, and the etchant together with its waters at 1 mol/L, each in the continuum.", "cluster": {"centre": "Si2", "centre's_charge": 1.8, "centre's_neighbours": [{"atoms": "Si2–Cl3", "group": "Cl, which leaves", "length_ang": 2.073, "bond_order": 0.83, "charge": -0.38, "hydrogen_bonds_accepted": 0}, {"atoms": "Si2–O1", "group": "OH", "length_ang": 1.623, "bond_order": 0.77, "charge": -0.9, "hydrogen_bonds_accepted": 0, "angle_from_the_leaving_atom": 110}, {"atoms": "Si2–O4", "group": "O(Si)", "length_ang": 1.608, "bond_order": 0.74, "charge": -1.02, "hydrogen_bonds_accepted": 0, "angle_from_the_leaving_atom": 108}, {"atoms": "Si2–O6", "group": "O(Si)", "length_ang": 1.605, "bond_order": 0.75, "charge": -1.01, "hydrogen_bonds_accepted": 0, "angle_from_the_leaving_atom": 109}], "highest_filled_eV": -11.177, "lowest_empty_eV": 0.608}, "etchant_with_its_waters": {"molecules": "HF + 3 H₂O", "highest_filled_eV": -11.694}}, "mechanism": "associative: the centre takes a new group, and the bond breaks afterwards", "lowest_path_found": [{"point": "the reactants' complex", "molecules": "Si₃H₇O₃Cl + HF + 3 H₂O", "free_energy_at_25_C_kJ_per_mol": {"ωB97M-V": 23.0, "PBE0-D3(BJ)": 19.2, "r²SCAN-D4": 17.8, "LC-ωPBE-D3(BJ)": 21.7, "ωB97M-V in C-PCM": 27.1}, "energy_without_thermal_terms_by_ωB97M-V_kJ_per_mol": -35.7, "centre": "Si2", "centre's_charge": 1.78, "centre's_neighbours": [{"atoms": "Si2–Cl7", "group": "Cl, which leaves", "length_ang": 2.073, "bond_order": 0.84, "charge": -0.37, "hydrogen_bonds_accepted": 0}, {"atoms": "Si2–O1", "group": "OH", "length_ang": 1.62, "bond_order": 0.77, "charge": -0.91, "hydrogen_bonds_accepted": 1, "angle_from_the_leaving_atom": 110}, {"atoms": "Si2–O3", "group": "O(Si)", "length_ang": 1.609, "bond_order": 0.75, "charge": -1.01, "hydrogen_bonds_accepted": 0, "angle_from_the_leaving_atom": 107}, {"atoms": "Si2–O5", "group": "O(Si)", "length_ang": 1.608, "bond_order": 0.74, "charge": -1.01, "hydrogen_bonds_accepted": 0, "angle_from_the_leaving_atom": 108}]}, {"point": "saddle 1", "what": "Between the two ends of its descents, Si2–F8 forms, H19 moves from F8 to O10 and H23 moves from O10 to O9.", "unstable_mode_per_cm": "211i", "that_mode_mostly_changes": ["Si2–F8", "F8–H19"], "free_energy_at_25_C_kJ_per_mol": {"ωB97M-V": 45.1, "PBE0-D3(BJ)": 49.4, "r²SCAN-D4": 40.5, "LC-ωPBE-D3(BJ)": 48.4, "ωB97M-V in C-PCM": 51.7}, "energy_without_thermal_terms_by_ωB97M-V_kJ_per_mol": -17.5, "centre": "Si2", "centre's_charge": 1.77, "centre's_neighbours": [{"atoms": "Si2–Cl7", "group": "Cl, which leaves", "length_ang": 2.142, "bond_order": 0.73, "charge": -0.44, "hydrogen_bonds_accepted": 0}, {"atoms": "Si2–O1", "group": "OH", "length_ang": 1.648, "bond_order": 0.73, "charge": -0.88, "hydrogen_bonds_accepted": 1, "angle_from_the_leaving_atom": 96}, {"atoms": "Si2–O3", "group": "O(Si)", "length_ang": 1.621, "bond_order": 0.72, "charge": -1.01, "hydrogen_bonds_accepted": 0, "angle_from_the_leaving_atom": 100}, {"atoms": "Si2–O5", "group": "O(Si)", "length_ang": 1.619, "bond_order": 0.74, "charge": -1.01, "hydrogen_bonds_accepted": 0, "angle_from_the_leaving_atom": 100}, {"atoms": "Si2–F8", "group": "F", "length_ang": 2.228, "bond_order": 0.19, "charge": -0.61, "hydrogen_bonds_accepted": 1, "angle_from_the_leaving_atom": 176}], "other_changing_bonds": [{"atoms": "F8–H19", "length_ang": 1.263, "bond_order": 0.3}, {"atoms": "O9–H23", "length_ang": 1.504, "bond_order": 0.2}, {"atoms": "O10–H19", "length_ang": 1.107, "bond_order": 0.52}, {"atoms": "O10–H23", "length_ang": 1.037, "bond_order": 0.63}]}, {"point": "intermediate 1", "what": "an adduct", "molecules": "Si₃H₇O₃ClF⁻ + H₃O⁺ + 2 H₂O", "free_energy_at_25_C_kJ_per_mol": {"ωB97M-V": 24.7, "PBE0-D3(BJ)": 28.9, "r²SCAN-D4": 20.3, "LC-ωPBE-D3(BJ)": 32.6, "ωB97M-V in C-PCM": 35.2}, "energy_without_thermal_terms_by_ωB97M-V_kJ_per_mol": -47.4, "centre": "Si2", "centre's_charge": 1.81, "centre's_neighbours": [{"atoms": "Si2–Cl7", "group": "Cl, which leaves", "length_ang": 2.368, "bond_order": 0.52, "charge": -0.59, "hydrogen_bonds_accepted": 0}, {"atoms": "Si2–O1", "group": "OH", "length_ang": 1.675, "bond_order": 0.69, "charge": -0.85, "hydrogen_bonds_accepted": 1, "angle_from_the_leaving_atom": 87}, {"atoms": "Si2–O3", "group": "O(Si)", "length_ang": 1.637, "bond_order": 0.72, "charge": -1.01, "hydrogen_bonds_accepted": 0, "angle_from_the_leaving_atom": 89}, {"atoms": "Si2–O5", "group": "O(Si)", "length_ang": 1.656, "bond_order": 0.68, "charge": -1.0, "hydrogen_bonds_accepted": 1, "angle_from_the_leaving_atom": 89}, {"atoms": "Si2–F8", "group": "F", "length_ang": 1.723, "bond_order": 0.47, "charge": -0.6, "hydrogen_bonds_accepted": 1, "angle_from_the_leaving_atom": 176}]}, {"point": "saddle 2", "what": "Between the two ends of its descents, Si2–Cl7 breaks.", "unstable_mode_per_cm": "42i", "that_mode_mostly_changes": ["Si2–Cl7"], "free_energy_at_25_C_kJ_per_mol": {"ωB97M-V": 20.0, "PBE0-D3(BJ)": 26.5, "r²SCAN-D4": 17.4, "LC-ωPBE-D3(BJ)": 29.1, "ωB97M-V in C-PCM": 27.4}, "energy_without_thermal_terms_by_ωB97M-V_kJ_per_mol": -49.4, "note": "By ωB97M-V, with the thermal terms, it lies under a neighbouring minimum, and so is no barrier from that side.", "centre": "Si2", "centre's_charge": 1.88, "centre's_neighbours": [{"atoms": "Si2–Cl7", "group": "Cl, which leaves", "length_ang": 2.6, "bond_order": 0.33, "charge": -0.67, "hydrogen_bonds_accepted": 0}, {"atoms": "Si2–O1", "group": "OH", "length_ang": 1.659, "bond_order": 0.71, "charge": -0.87, "hydrogen_bonds_accepted": 1, "angle_from_the_leaving_atom": 82}, {"atoms": "Si2–O3", "group": "O(Si)", "length_ang": 1.623, "bond_order": 0.73, "charge": -1.01, "hydrogen_bonds_accepted": 0, "angle_from_the_leaving_atom": 86}, {"atoms": "Si2–O5", "group": "O(Si)", "length_ang": 1.621, "bond_order": 0.74, "charge": -1.01, "hydrogen_bonds_accepted": 0, "angle_from_the_leaving_atom": 86}, {"atoms": "Si2–F8", "group": "F", "length_ang": 1.683, "bond_order": 0.51, "charge": -0.6, "hydrogen_bonds_accepted": 1, "angle_from_the_leaving_atom": 177}]}, {"point": "the products' complex", "molecules": "Si₃H₇O₃F + Cl⁻ + H₃O⁺ + 2 H₂O", "free_energy_at_25_C_kJ_per_mol": {"ωB97M-V": -22.4, "PBE0-D3(BJ)": -24.1, "r²SCAN-D4": -31.0, "LC-ωPBE-D3(BJ)": -15.8, "ωB97M-V in C-PCM": -18.1}, "energy_without_thermal_terms_by_ωB97M-V_kJ_per_mol": -91.0, "centre": "Si2", "centre's_charge": 2.0, "centre's_neighbours": [{"atoms": "Si2–Cl7", "group": "Cl, which leaves", "length_ang": 3.955, "bond_order": 0, "charge": -0.73, "hydrogen_bonds_accepted": 2}, {"atoms": "Si2–O1", "group": "OH", "length_ang": 1.621, "bond_order": 0.77, "charge": -0.9, "hydrogen_bonds_accepted": 1}, {"atoms": "Si2–O3", "group": "O(Si)", "length_ang": 1.597, "bond_order": 0.77, "charge": -1.01, "hydrogen_bonds_accepted": 0}, {"atoms": "Si2–O5", "group": "O(Si)", "length_ang": 1.622, "bond_order": 0.72, "charge": -1.01, "hydrogen_bonds_accepted": 1}, {"atoms": "Si2–F8", "group": "F", "length_ang": 1.607, "bond_order": 0.63, "charge": -0.58, "hydrogen_bonds_accepted": 0}]}], "barrier": {"at_25_C_kJ_per_mol": {"ωB97M-V": 45.1, "PBE0-D3(BJ)": 49.4, "r²SCAN-D4": 40.5, "LC-ωPBE-D3(BJ)": 48.4, "ωB97M-V in C-PCM": 51.7}, "range_over_the_methods_kJ_per_mol": 11.2, "that_range_as_percent_of_ωB97M-V's_barrier": 25, "by_ωB97M-V_it_runs": "from the separate reactants to saddle 1", "its_parts_by_ωB97M-V_kJ_per_mol": {"energy_in_a_vacuum": -2.0, "the_continuum": -15.5, "zero_point_energy": 6.4, "thermal_enthalpy": -2.3, "minus_T_times_entropy": 58.4}, "the_same_rise_by_the_structures'_B3LYP-D4_kJ_per_mol": 54.8}, "rates": [{"celsius": 25, "barrier_by_ωB97M-V_kJ_per_mol": 45.1, "log10_of_the_rate_per_second_with_1_mol_per_L_of_etchant": {"ωB97M-V": 4.9, "PBE0-D3(BJ)": 4.1, "r²SCAN-D4": 5.7, "LC-ωPBE-D3(BJ)": 4.3, "ωB97M-V in C-PCM": 3.7}, "log10_of_the_dilute_rate_constant_from_the_separate_reactants_by_ωB97M-V_L_per_mol_s": 4.9}, {"celsius": 80, "barrier_by_ωB97M-V_kJ_per_mol": 56.0, "log10_of_the_rate_per_second_with_1_mol_per_L_of_etchant": {"ωB97M-V": 4.6, "PBE0-D3(BJ)": 4.0, "r²SCAN-D4": 5.3, "LC-ωPBE-D3(BJ)": 4.1, "ωB97M-V in C-PCM": 3.6}}], "another_path": {"mechanism": "direct: no adduct of the new group was found to lie on the path", "points": ["the reactants' complex", {"point": "saddle 3", "what": "Between the two ends of its descents, Si2–F8 forms, Si2–Cl7 breaks, H19 moves from F8 to O10, H20 moves from O9 to O11 and H23 moves from O10 to O9.", "unstable_mode_per_cm": "250i", "that_mode_mostly_changes": ["F8–H19", "Si2–F8", "O10–H19"], "free_energy_at_25_C_kJ_per_mol": {"ωB97M-V": 48.9, "PBE0-D3(BJ)": 52.0, "r²SCAN-D4": 44.3, "LC-ωPBE-D3(BJ)": 51.5, "ωB97M-V in C-PCM": 54.2}, "energy_without_thermal_terms_by_ωB97M-V_kJ_per_mol": -10.8, "centre": "Si2", "centre's_charge": 1.78, "centre's_neighbours": [{"atoms": "Si2–Cl7", "group": "Cl, which leaves", "length_ang": 2.153, "bond_order": 0.71, "charge": -0.44, "hydrogen_bonds_accepted": 0}, {"atoms": "Si2–O1", "group": "OH", "length_ang": 1.644, "bond_order": 0.74, "charge": -0.87, "hydrogen_bonds_accepted": 1, "angle_from_the_leaving_atom": 96}, {"atoms": "Si2–O3", "group": "O(Si)", "length_ang": 1.617, "bond_order": 0.73, "charge": -1.01, "hydrogen_bonds_accepted": 0, "angle_from_the_leaving_atom": 100}, {"atoms": "Si2–O5", "group": "O(Si)", "length_ang": 1.616, "bond_order": 0.74, "charge": -1.01, "hydrogen_bonds_accepted": 0, "angle_from_the_leaving_atom": 101}, {"atoms": "Si2–F8", "group": "F", "length_ang": 2.245, "bond_order": 0.19, "charge": -0.59, "hydrogen_bonds_accepted": 1, "angle_from_the_leaving_atom": 175}], "other_changing_bonds": [{"atoms": "F8–H19", "length_ang": 1.186, "bond_order": 0.36}, {"atoms": "O9–H23", "length_ang": 1.55, "bond_order": 0.18}, {"atoms": "O10–H19", "length_ang": 1.164, "bond_order": 0.46}, {"atoms": "O10–H23", "length_ang": 1.024, "bond_order": 0.66}]}, "the products' complex"], "barrier_at_25_C_kJ_per_mol": {"ωB97M-V": 48.9, "PBE0-D3(BJ)": 52.0, "r²SCAN-D4": 44.3, "LC-ωPBE-D3(BJ)": 51.5, "ωB97M-V in C-PCM": 54.2}}, "net_reaction": {"about": "That bond's reaction with the neutral reagent, between separate molecules in the continuum with no explicit water, each at 1 mol/L but for water, which is pure. Against eight measured equilibria, ωB97M-V's net reactions are 28 kJ/mol (109%) too favourable for the four in which HF replaces a borate's OH, and 6 (47%) off on average for the rest. Against the NBS tables (Wagman et al., J. Phys. Chem. Ref. Data 11, Suppl. 2, 1982), ωB97M-V in SMD hydrates a lone HF 14 kJ/mol (43%) too weakly, and a water 4 kJ/mol (16%) too strongly, which by itself makes the side with HF too high.", "smiles": "F + O[Si](Cl)(O[SiH3])O[SiH3] >> Cl + O[Si](F)(O[SiH3])O[SiH3]", "free_energy_at_25_C_kJ_per_mol": {"ωB97M-V": -44.0, "PBE0-D3(BJ)": -37.7, "r²SCAN-D4": -46.3, "LC-ωPBE-D3(BJ)": -40.5, "CCSD(T)": -45.1, "ωB97M-V in C-PCM": -47.2}, "energy_without_thermal_terms_by_ωB97M-V_kJ_per_mol": -39.0}, "other_saddles_or_held_points": {"about": "These are the structures' own B3LYP-D4 energies, with no thermal terms, above the reactants' complex. None is on the paths above.", "list": [{"between": ["the products' complex", "an adduct"], "is_a_saddle": true, "energy_kJ_per_mol": 18.3, "changing_bonds_ang": ["O–H 1.16", "Si–Cl 2.53", "O–H 1.26"]}, {"between": ["the reactants' complex", "an adduct"], "is_a_saddle": true, "energy_kJ_per_mol": 56.9, "changing_bonds_ang": ["Si–F 2.17", "F–H 1.23", "O–H 1.13", "O–H 1.03", "O–H 1.54"]}]}, "starts_in_the_search": 9238, "series": ["Si–Cl, with OH or OSiH₃ on the centre, in which what changes is the number of OSiH₃ groups on the centre", "Si(OSiH₃)₂(OH)–Cl with each etchant"], "structures_ang": {"the separate cluster": ["O 0.997 2.209 1.105", "Si 0.158 0.868 0.740", "Cl -1.193 0.438 2.253", "O 1.122 -0.408 0.574", "Si 1.432 -2.033 0.543", "O -0.663 1.200 -0.598", "Si -1.777 0.829 -1.763", "H 1.624 2.199 1.845", "H 2.869 -2.221 0.836", "H 1.109 -2.557 -0.803", "H 0.603 -2.710 1.566", "H -1.917 2.014 -2.637", "H -3.069 0.507 -1.117", "H -1.295 -0.334 -2.544"], "the reactants' complex": ["O 0.264 0.206 -1.868", "Si -0.239 -1.158 -1.152", "O -1.841 -1.098 -1.010", "Si -3.181 -0.897 -0.063", "O 0.462 -1.383 0.278", "Si 1.608 -1.954 1.320", "Cl 0.216 -2.782 -2.358", "F 2.009 1.473 1.426", "O -0.374 1.727 1.601", "O -1.306 2.283 -0.846", "O 2.633 1.087 -1.197", "H 1.202 0.526 -1.673", "H -4.098 0.036 -0.753", "H -2.777 -0.344 1.252", "H -3.835 -2.213 0.120", "H 1.311 -1.411 2.663", "H 1.535 -3.434 1.345", "H 2.953 -1.530 0.870", "H 0.983 1.564 1.500", "H -0.752 1.955 0.704", "H -0.794 0.891 1.861", "H -1.048 3.167 -1.148", "H -0.760 1.657 -1.371", "H 2.507 1.225 -0.232", "H 3.323 0.409 -1.270"], "saddle 1": ["O 1.786 -0.738 -0.760", "Si 0.593 -1.335 0.207", "O -0.356 -0.271 0.977", "Si -0.563 0.540 2.399", "O -0.075 -2.766 -0.148", "Si -1.286 -3.396 -1.087", "Cl 1.882 -1.932 1.812", "F -0.610 -0.679 -1.549", "O 0.253 3.059 -0.333", "O -1.506 1.500 -1.300", "O 2.601 1.806 0.161", "H 1.451 -0.466 -1.631", "H -1.676 1.493 2.197", "H -0.909 -0.413 3.480", "H 0.671 1.276 2.758", "H -1.423 -4.809 -0.661", "H -2.568 -2.695 -0.849", "H -0.927 -3.361 -2.522", "H -1.091 0.481 -1.427", "H 1.113 2.612 -0.107", "H -0.043 3.496 0.481", "H -1.746 1.854 -2.173", "H -0.785 2.127 -0.897", "H 2.438 0.886 -0.137", "H 2.775 1.731 1.112"], "intermediate 1": ["O 1.733 0.840 0.541", "Si 0.677 -0.417 0.876", "O 1.190 -1.899 1.344", "Si 1.602 -3.323 0.615", "O -0.947 -0.094 0.859", "Si -2.242 -0.829 0.125", "Cl 0.752 0.282 3.137", "F 0.690 -0.842 -0.793", "O 0.020 0.917 -2.805", "O -1.400 2.735 0.539", "O 0.623 2.647 -1.037", "H 2.030 1.305 1.341", "H 1.967 -4.267 1.696", "H 2.762 -3.133 -0.288", "H 0.459 -3.872 -0.153", "H -2.051 -2.298 0.119", "H -3.444 -0.473 0.910", "H -2.395 -0.338 -1.265", "H -1.305 1.831 0.903", "H -0.932 0.859 -2.991", "H 0.213 0.153 -2.221", "H 0.325 2.046 -1.825", "H -1.304 3.332 1.298", "H -0.209 2.807 -0.454", "H 1.186 2.030 -0.471"], "saddle 2": ["O 1.193 -0.307 -1.290", "Si -0.131 -0.989 -0.558", "O -0.789 -0.221 0.711", "Si -0.702 0.038 2.337", "O -0.472 -2.555 -0.804", "Si -0.146 -4.100 -0.324", "Cl 1.666 -1.821 1.126", "F -1.237 -0.399 -1.682", "O 0.100 3.264 0.092", "O -1.726 2.293 -1.358", "O 2.153 1.847 0.082", "H 0.989 0.099 -2.150", "H 0.536 0.752 2.717", "H -1.861 0.911 2.652", "H -0.840 -1.221 3.102", "H 1.242 -4.495 -0.648", "H -0.429 -4.299 1.114", "H -1.074 -4.953 -1.110", "H -1.613 1.336 -1.537", "H 0.974 2.662 0.088", "H -0.237 3.316 1.004", "H -1.745 2.722 -2.229", "H -0.642 2.837 -0.507", "H 2.866 2.265 -0.427", "H 1.925 1.015 -0.405"], "the products' complex": ["O -0.940 -0.785 -1.463", "Si -0.275 0.693 -1.460", "O 1.318 0.601 -1.516", "Si 2.872 0.130 -1.224", "O -0.762 1.576 -0.190", "Si -2.034 2.525 0.335", "Cl -3.063 -1.149 0.656", "F -0.747 1.467 -2.787", "O 0.729 -2.679 -0.237", "O -0.389 -1.730 1.855", "O 0.657 0.585 2.149", "H -1.712 -0.942 -0.846", "H 3.767 1.208 -1.699", "H 3.053 -0.079 0.231", "H 3.146 -1.123 -1.962", "H -3.235 2.237 -0.478", "H -1.637 3.942 0.171", "H -2.259 2.220 1.762", "H -1.330 -1.542 1.522", "H 0.565 -3.620 -0.408", "H 0.181 -2.188 -0.887", "H 0.098 -2.177 1.062", "H 0.059 -0.812 2.003", "H 0.316 1.075 1.376", "H 1.622 0.566 2.035"], "saddle 3": ["O 1.417 -0.345 -1.255", "Si 0.345 -1.119 -0.278", "O -0.545 -0.230 0.739", "Si -0.612 0.378 2.272", "O -0.332 -2.486 -0.811", "Si -0.348 -4.126 -0.608", "Cl 1.811 -1.903 1.090", "F -1.054 -0.211 -1.781", "O 0.007 3.285 -0.020", "O -1.856 1.900 -1.132", "O 2.396 1.987 0.006", "H 1.000 0.055 -2.036", "H 0.646 1.084 2.602", "H -1.749 1.324 2.314", "H -0.838 -0.722 3.239", "H 0.970 -4.696 -0.971", "H -0.671 -4.461 0.799", "H -1.394 -4.660 -1.507", "H -1.458 0.858 -1.462", "H 0.883 2.819 0.036", "H -0.209 3.552 0.887", "H -2.138 2.399 -1.917", "H -1.111 2.441 -0.684", "H 2.660 1.743 0.907", "H 2.180 1.135 -0.429"]}, "run_times": ["search by a learned potential (OrbMol-v2) plus a model of solvation (25 atoms): 837 s on 32 vCPUs (AMD EPYC).", "convergence of saddles, with the descents to their ends, by B3LYP-D4 in C-PCM water, in PySCF, 5 runs (25 atoms): 595 to 854 s each on 8 vCPUs (AMD EPYC, Intel Xeon).", "relaxation of the lowest candidates by B3LYP-D4 in C-PCM water, in PySCF, 5 runs (14 to 25 atoms): 153 to 559 s each on 8 vCPUs (AMD EPYC, Intel Xeon).", "vibrations by B3LYP-D4 in C-PCM water, in PySCF, 8 runs (14 to 25 atoms): 130 to 1,173 s each on 16 vCPUs (AMD EPYC, Intel Xeon).", "def2-TZVPD single points in PySCF, in four functionals in SMD water, and in ωB97M-V also in C-PCM and a vacuum, 12 runs (2 to 25 atoms): 9 to 1,328 s each on 4 vCPUs (AMD EPYC, Intel Xeon).", "search by a learned potential (OrbMol-v2) plus a model of solvation, 3 runs (11 to 14 atoms): 109 to 238 s each on 16 vCPUs (AMD EPYC).", "relaxation of the lowest candidates by B3LYP-D4 in C-PCM water, in PySCF, 4 runs (2 to 14 atoms): 12 to 327 s each on 4 vCPUs (AMD EPYC).", "vibrations by B3LYP-D4 in C-PCM water, in PySCF, 3 runs (2 to 11 atoms): 7 to 113 s each on 4 vCPUs (AMD EPYC).", "search by a learned potential (OrbMol-v2) plus a model of solvation, 2 runs (2 atoms): 9 to 11 s each on 4 vCPUs (AMD EPYC)."]}